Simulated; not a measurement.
{"formula": "ScTa3Ru4", "space_group": "Pmmm", "property": "relaxed structure and formation energy", "method": {"name": "r²SCAN", "program": "dft", "known_error": "On alloys and other crystals with few anions or none in our tests, it missed measured formation enthalpies by 0.05 eV per atom and volumes by 1.5% on average. Its competing phases and elements may have used any of our builds. Put on one zero, their energies agreed within 0.13 meV per atom in nine of ten, but about one magnetic run in fifty ended in another state."}, "notes": ["A learned potential took the relaxation's first steps, and DFT finished it. No distortion of lower symmetry was looked for, except any that an order of spins or orbitals brings, so the crystal may be unstable against one.", "The values with spin–orbit coupling rest on a further run, with no atom moved and the spins started along c. All the others leave it out.", "The hull is built from a list of measured and predicted phases of these elements, in the same method. Most of those were relaxed by a learned potential and then loosely by DFT, which in a few left the potential's cell as it was.", "In our tests the cohesive energies of 22 transition metals missed by 0.4 eV per atom on average, and a compound carries its elements' errors in proportion.", "The states at the Fermi level are averaged over about 0.1 eV.", "A label such as Ta1 counts that element's sites, in the structure's order.", "The formation energy is relative to hcp Sc (ferromagnetic in r²SCAN, unlike the real metal; the moments lower that metal by about 40 meV per Sc atom), bcc Ta and hcp Ru.", "Our list of phases has no other structure of this formula, so none was compared.", "The magnetic orders were compared without spin–orbit coupling, which is strong on Ru, and can change which is lowest."], "caution": "Some of these results are doubtful; see the notes after them.", "values": {"formation_energy_eV_per_atom": -0.507, "energy_above_hull_meV_per_atom": 47, "cohesive_energy_eV_per_atom": 7.14, "band_gap_eV": 0.0, "states_at_fermi_level_per_eV_per_atom": 0.77, "unenhanced_sommerfeld_coefficient_mJ_per_K2_per_mol_of_atoms": 1.82, "density_g_per_cm3": 13.02, "volume_Å3_per_atom": 15.82, "magnetic_order": "ferromagnetic", "kind_of_order_is_decided_in_this_method": false, "net_moment_μB_per_formula_unit": 0.69, "formation_energy_with_spin_orbit_eV_per_atom": -0.515, "band_gap_with_spin_orbit_eV": 0.0, "states_at_fermi_level_with_spin_orbit_per_eV_per_atom": 0.77, "dimensions_of_bonding": 3, "is_polar": false, "nearest_neighbours_Å": {"Ta–Ru": 2.68, "Sc–Ru": 2.74}, "neighbours": {"Sc": "8 Ru (4 at 2.74 and 4 at 2.79 Å), 2 Sc at 3.14 Å and 4 Ta at 3.16 Å", "Ta1": "8 Ru (4 at 2.68 and 4 at 2.74 Å) and 6 Ta (2 at 3.14 and 4 at 3.18 Å)", "Ta2": "8 Ru (2 at 2.73 and 6 at 2.74 Å), 4 Ta (2 at 3.14 and 2 at 3.18 Å) and 2 Sc at 3.16 Å", "Ru1": "4 Ta at 2.73 Å, 4 Sc at 2.74 Å and 6 Ru (2 at 3.14 and 4 at 3.22 Å)", "Ru2": "8 Ta at 2.74 Å and 6 Ru (4 at 3.13 and 2 at 3.14 Å)", "Ru3": "6 Ta (2 at 2.68 and 4 at 2.74 Å), 2 Sc at 2.79 Å and 6 Ru (2 at 3.13, 2 at 3.14 and 2 at 3.22 Å)"}, "lowest_mixture_of_other_formulas": [{"formula": "TaRu", "space_group": "P2/m", "share_of_atoms": 0.5, "formation_energy_eV_per_atom": -0.429, "structure_is_from": "our own calculations"}, {"formula": "ScTaRu2", "space_group": "Fm-3m", "share_of_atoms": 0.5, "formation_energy_eV_per_atom": -0.68, "structure_is_from": "the Materials Project"}], "energy_above_that_mixture_meV_per_atom": 47}, "structure": {"cell": {"a": 3.143, "b": 4.497, "c": 8.954}, "sites": [["Sc", "1a", 0, 0, 0], ["Ta", "1c", 0, 0, 0.5], ["Ta", "2r", 0, 0.5, 0.2487], ["Ru", "1f", 0.5, 0.5, 0], ["Ru", "1h", 0.5, 0.5, 0.5], ["Ru", "2s", 0.5, 0, 0.257]], "relaxed_in": "r²SCAN", "before_relaxation": {"source": "a calculated one from the Alexandria database", "space_group": "Pmmm", "cell": {"a": 3.139, "b": 4.539, "c": 9.036}, "sites": [["Sc", "1a", 0, 0, 0], ["Ta", "1c", 0, 0, 0.5], ["Ta", "2r", 0, 0.5, 0.2481], ["Ru", "1f", 0.5, 0.5, 0], ["Ru", "1h", 0.5, 0.5, 0.5], ["Ru", "2s", 0.5, 0, 0.2572]]}}, "notes_on_the_results": {"notes": ["The magnetic order is undecided, since the lowest states are too close to rank with confidence. DFT often gives a metal weak moments that the real one lacks, so this one's may not be real."]}, "run_times": {"relaxation_and_ground_state": ["The learned potential PET-MAD, first guess at the structure, which DFT may not use (8 atoms): 11 s on 4 vCPUs (AMD EPYC).", "r²SCAN single point, 13 runs (8 atoms): from 10 s (252 k-points, light settings) to 29 s (252 k-points, spin-polarised, light settings) on 4 vCPUs (AMD EPYC), summing to 4.2 min.", "r²SCAN single point, 10 runs (spin-polarised): from 11 s (16 atoms, 120 k-points, light settings) to 67 s (16 atoms, 352 k-points) on 16 vCPUs (AMD EPYC), summing to 5.2 min.", "r²SCAN relaxation, 2 runs (spin-polarised, 5 steps): 16 s (8 atoms, 288 k-points) and 38 s (16 atoms, 352 k-points) on 16 vCPUs (AMD EPYC).", "r²SCAN single point, 9 runs (16 atoms, spin-polarised, light settings): from 32 s (144 k-points) to 86 s (120 k-points) on 16 vCPUs (AMD EPYC), summing to 8.8 min.", "r²SCAN single point with band energies (8 atoms, 704 k-points, bands at 308 k-points, spin-polarised): 16 s on 16 vCPUs (AMD EPYC).", "r²SCAN single point with density of states (8 atoms, 180 k-points, 1,440-point k-mesh for the density of states, spin-polarised): 15 s on 16 vCPUs (AMD EPYC).", "r²SCAN+SOC single point with density of states (8 atoms, 180 k-points, 1,440-point k-mesh for the density of states): 55 s on 16 vCPUs (AMD EPYC).", "Together these used 4.6 vCPU-hours."]}}